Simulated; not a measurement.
{"formula": "Na3NiIn2O6", "space_group": "C2/m", "property": "effective masses", "method": {"name": "r²SCAN+U without spin–orbit coupling or phonons, as the bare bands' conductivity masses, averaged over each edge's carriers at 300 K", "program": "The DFT code and BoltzTraP2 26.3.1"}, "notes": ["A carrier's mass is the harmonic mean over directions.", "The distance to the next band is the least at one k-point, among the states within 0.1 eV of the edge.", "The masses are averaged over magnetic domains.", "Spin–orbit coupling on its heavy atoms can change the masses markedly.", "The moments are held in their order, which a real crystal may have lost at 300 K. Another order, even of nearly the same energy, can halve or double a heavy mass.", "These masses can depend strongly on the U, and with the same U two codes differed by a quarter in one of our tests. Real carriers in such a crystal may hop as small polarons, which are left out.", "The remaining notes are on the crystal's structure and ground state.", "In our tests on oxides, the gap in r²SCAN with a U missed measured ones by 0.5 eV on average, and was about as often too wide as too narrow.", "r²SCAN+U can choose the wrong magnetic order, or give one to a crystal that really has none."], "caution": "Some of these results are doubtful; see the notes after them.", "values": {"electron_mass_mₑ": 7.8, "electron_masses_by_direction_mₑ": {"at 2° from a": 4.3, "along b": 11, "at 2° from the normal to the ab plane": 18}, "electron_density_of_states_mass_mₑ": 9.6, "effective_density_of_conduction_states_at_300_K_per_cm3": 7.4e+20, "distance_to_the_next_conduction_band_of_its_spin_eV": 1.76, "hole_mass_mₑ": 7.2, "hole_masses_by_direction_mₑ": {"along b": 4.4, "at 7° from [101]": 8.4, "at 10° from [10−1]": 14}, "hole_density_of_states_mass_mₑ": 5.4, "effective_density_of_valence_states_at_300_K_per_cm3": 3.2e+20, "distance_to_the_next_valence_band_of_its_spin_eV": 0.51}, "structure": {"cell": {"a": 5.406, "b": 9.53, "c": 5.658, "beta": 108.07}, "sites": [["Na", "2a", 0, 0, 0], ["Na", "4g", 0, 0.337, 0], ["Ni", "2d", 0, 0.5, 0.5], ["In", "4h", 0, 0.1694, 0.5], ["O", "4i", 0.2663, 0, 0.6954], ["O", "8j", 0.2322, 0.341, 0.7146]], "relaxed_in": "r²SCAN+U (U = 2.4 eV on Ni)", "starting_structure": "a calculated one from the Alexandria database"}, "ground_state": {"method": "r²SCAN+U", "program": "dft", "energy_above_hull_meV_per_atom": 41, "magnetic_order": "antiferromagnetic", "kind_of_order_is_decided_in_this_method": false}, "notes_on_the_results": {"notes": ["The gap of these bands, 0.73 eV, is well under HSE06's, 2.11, but HSE06 can overstate the gaps of such compounds, so either may be the nearer.", "The magnetic cell is twice as large as the crystal's primitive cell. That folds the bands, so the next band can be the same one, brought from another wavevector.", "The remaining notes are on the crystal's structure and ground state.", "The magnetic order is undecided, since the lowest states are too close to rank with confidence.", "The gap depends on the order: in r²SCAN+U and on the same k-points, another state, with a net moment of 1.0 μB per formula unit, has a gap that is 0.16 eV narrower."], "on_the_method": {"known_error": "We have no test on magnets or on bands as narrow as its electrons' and holes', whose masses depend strongly on the functional and the U, and whose real carriers often hop as small polarons."}}, "run_times": {"this_property": ["r²SCAN+U single point with band energies, 5 runs (24 atoms, 144 k-points, spin-polarised): from 41 s (bands at 1 k-point) to 2.1 min (bands at 320 k-points) on 16 vCPUs (Intel Xeon), summing to 7.3 min.", "BoltzTraP2, band interpolation and Boltzmann transport (24 atoms, 4 bands, 354 irreducible k-points): 3 s on 4 vCPUs (Intel Xeon).", "Together these used 2.0 vCPU-hours."]}}